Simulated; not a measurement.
{"formula": "Ba3MgTa2O9", "space_group": "P-3m1", "property": "relaxed structure and ground state", "method": {"name": "HSEsol", "program": "dft", "in_general": "The crystal is relaxed with density functional theory in a plane-wave PAW code, using HSEsol, a hybrid of PBEsol with a quarter of exact exchange at short range, with spin. DFT starts from a learned potential's guess (PET-MAD or PET-OMat) where that lies near the starting structure, and from the starting structure too where the guess goes far. A few collinear magnetic orders are tried wherever a moment survives, and the relaxation keeps the starting symmetry unless such an order lowers it. All this is at 0 K, for perfectly ordered crystals, without zero-point energy, spin–orbit coupling, a Hubbard U or long-range dispersion forces. Here r²SCAN relaxes each crystal first and searches its magnetic orders. HSEsol then relaxes it again on a coarser k-mesh, and its energy is corrected to the usual mesh by the change that r²SCAN shows between the two. In HSE06, where we tested it, that leaves an error of about 2 meV per atom in an insulator, and up to 20 in a metal. Where both functionals give a crystal no moments and a gap of over 0.15 eV, and r²SCAN shows that the coarser mesh displaces its structure, that is corrected in the same way.", "caveats": ["HSEsol keeps HSE06's screening length, which HSE06's authors chose partly by its agreement with 13 solids' measured band gaps, and this crystal may have been among them."]}, "structure": {"cell": {"a": 5.725, "c": 7.037}, "sites": [["Ba", "1a", 0, 0, 0], ["Ba", "2d", "1/3", "2/3", 0.3372], ["Mg", "1b", 0, 0, 0.5], ["Ta", "2d", "1/3", "2/3", 0.8233], ["O", "3e", 0.5, 0, 0], ["O", "6i", 0.1717, 0.8283, 0.6752]], "relaxed_in": "HSEsol", "starting_structure": "a measured one from the Crystallography Open Database", "before_relaxation": {"space_group": "P-3m1", "cell": {"a": 5.774, "c": 7.094}, "sites": [["Ba", "1a", 0, 0, 0], ["Ba", "2d", "1/3", "2/3", 0.335], ["Mg", "1b", 0, 0, 0.5], ["Ta", "2d", "1/3", "2/3", 0.8224], ["O", "3e", 0.5, 0, 0], ["O", "6i", 0.1708, 0.8292, 0.6748]]}}, "values": {"volume_Å3_per_atom": 13.32, "density_g_per_cm3": 7.83, "formation_energy_eV_per_atom": -3.216, "band_gap_eV": 4.89, "least_direct_gap_eV": 5.05, "magnetic_order": "none"}, "measured": ["Measured at an unlisted temperature: a = 5.774 Å and c = 7.094 Å (Lufaso, Chemistry of Materials, 2004; COD 4000400). The relaxed volume is 2.5% smaller. In the measured cell, the relaxed fractional coordinates put every atom within 0.02 Å of its measured place."], "notes_on_the_results": {"notes": ["Relaxed Ba₃MgTa₂O₉: space group P-3m1, 15 atoms in the primitive cell, 13.32 Å³ per atom, 7.83 g/cm³", "Neighbours: Ba1 has 12 O (6 at 2.85 and 6 at 2.86 Å) [BaO₁₂ cuboctahedron]. Ba2 has 12 O (6 at 2.86, 3 at 2.87 and 3 at 2.89 Å) [BaO₁₂ cuboctahedron]. Mg has 6 O at 2.10 Å [MgO₆ octahedron]. Ta has 6 O (3 at 1.91 and 3 at 2.07 Å) [TaO₆ octahedron]. O1 has 2 Ta at 2.07 Å (180° apart) and 4 Ba (2 at 2.86 and 2 at 2.89 Å). O2 has 1 Ta at 1.91 Å, 1 Mg at 2.10 Å and 4 Ba (1 at 2.85, 2 at 2.86 and 1 at 2.87 Å). The shortest Ba–Ta distance is 3.42 Å and Ba–Mg 3.50 Å.", "Formation energy: −3.216 eV per atom, from bcc Ba (space group Im-3m), hcp Mg (space group P6_3/mmc), bcc Ta (space group Im-3m) and O₂ molecules.", "Magnetism: no moments.", "r²SCAN had relaxed the crystal to 13.70 Å³ per atom.", "Band gap (HSEsol): 4.89 eV, indirect, from A to Γ. The least direct gap is 5.05 eV, at Γ. On this structure r²SCAN's gap is 3.97 eV, and its least direct gap is 4.12 eV."]}, "run_times": {"this_calculation": ["r²SCAN single point, 4 runs (15 atoms): from 2 s (18 k-points) to 17 s (4×4×4 k-mesh, spin-polarised) on 4 vCPUs, summing to 40 s.", "r²SCAN relaxation (15 atoms, 4×4×4 k-mesh, 5 steps): 17 s on 4 vCPUs (AMD EPYC).", "HSEsol relaxation (15 atoms, 18 k-points, 6 steps): 73 s on 16 vCPUs (AMD EPYC).", "r²SCAN single point with band energies, 2 runs (15 atoms, 4×4×4 k-mesh): 6 s (bands at 7 k-points) and 9 s (bands at 39 k-points) on 4 vCPUs (AMD EPYC).", "HSEsol single point with band energies (15 atoms, 36 k-points, bands at 1 k-point): 16 s on 16 vCPUs (AMD EPYC).", "Together these used 29 vCPU-minutes."]}}